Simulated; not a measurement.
{"formula": "Ba2Rh3O8", "space_group": "C2/m", "property": "effective masses", "method": {"name": "r²SCAN without spin–orbit coupling or phonons, as the bare bands' conductivity masses, averaged over each edge's carriers at 300 K", "program": "The DFT code and BoltzTraP2 26.3.1"}, "notes": ["A carrier's mass is the harmonic mean over directions.", "The distance to the next band is the least at one k-point, among the states within 0.1 eV of the edge.", "The masses are averaged over magnetic domains.", "The moments are held in their order, which a real crystal may have lost at 300 K. Another order, even of nearly the same energy, can halve or double a heavy mass.", "The remaining notes are on the crystal's structure and ground state.", "r²SCAN can choose the wrong magnetic order, or give one to a crystal that really has none."], "caution": "Some of these results are doubtful; see the notes after them.", "values": {"electron_mass_mₑ": 7.6, "electron_masses_by_direction_mₑ": {"at 2° from a": 5.9, "along b": 7.2, "at 2° from the normal to the ab plane": 12}, "electron_density_of_states_mass_mₑ": 5.4, "effective_density_of_conduction_states_at_300_K_per_cm3": 3.1e+20, "distance_to_the_next_conduction_band_of_its_spin_eV": 0.03, "hole_mass_mₑ": 4.8, "hole_masses_by_direction_mₑ": {"at 10° from c": 3.6, "along b": 4.3, "at 10° from the normal to the bc plane": 9.3}, "hole_density_of_states_mass_mₑ": 7.5, "effective_density_of_valence_states_at_300_K_per_cm3": 5.1e+20, "distance_to_the_next_valence_band_of_its_spin_eV": 0.01}, "structure": {"cell": {"a": 12.076, "b": 6.296, "c": 5.367, "beta": 109.91}, "sites": [["Ba", "4i", 0.2809, 0, 0.8238], ["Rh", "2a", 0, 0, 0], ["Rh", "4h", 0, 0.2542, 0.5], ["O", "4i", 0.0893, 0, 0.4026], ["O", "4i", 0.4019, 0, 0.52], ["O", "8j", 0.0894, 0.2164, 0.8808]], "relaxed_in": "r²SCAN", "starting_structure": "a calculated one from the Alexandria database"}, "ground_state": {"method": "r²SCAN", "program": "dft", "energy_above_hull_meV_per_atom": 40, "magnetic_order": "antiferromagnetic"}, "notes_on_the_results": {"notes": ["The gap of these bands, 0.34 eV, is well under HSE06's, 1.56, but HSE06 can overstate the gaps of such compounds, so either may be the nearer.", "The real crystal may be a metal, without these band edges.", "The magnetic cell is twice as large as the crystal's primitive cell. That folds the bands, so the next band can be the same one, brought from another wavevector.", "The remaining notes are on the crystal's structure and ground state.", "In its magnetic order, a distortion strains the crystal by up to 1.9% and shifts atoms by up to 0.09 Å, which is averaged out in the structure that is given.", "Without a U, the gap in r²SCAN of a compound with moments on an open d shell can be several times too narrow.", "The ground state leaves out spin–orbit coupling, which is strong on Rh, and can change or remove the moments, and with them the order and any gap."], "on_the_method": {"known_error": "We have no test on magnets or on bands as narrow as its electrons' and holes', whose masses depend strongly on the functional, and whose real carriers often hop as small polarons."}}, "run_times": {"this_property": ["r²SCAN single point with band energies, 6 runs (26 atoms, 120 k-points, spin-polarised): from 27 s (bands at 1 k-point) to 2.2 min (bands at 320 k-points) on 16 vCPUs (AMD EPYC), summing to 9.1 min.", "BoltzTraP2, band interpolation and Boltzmann transport (26 atoms, 18 bands, 577 irreducible k-points): 13 s on 4 vCPUs (AMD EPYC).", "Together these used 2.5 vCPU-hours."]}}